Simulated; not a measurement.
{"formula": "KRuF6", "space_group": "R-3m", "property": "electric field gradients and quadrupole couplings", "method": {"name": "r²SCAN", "program": "dft", "known_error": "In our tests on 74 crystals, none a known magnet or with a U, 83 quadrupole couplings lay typically 10% from the measured ones, but small ones can be far off, and in four salts with nearly degenerate d orbitals Fe's Mössbauer splittings were mostly 1.6 to 3 times too large."}, "notes": ["The gradients are for atoms at rest. Vzz is the tensor's principal value of largest size. A coupling is the size of eQVzz/h, for the isotope's tabulated quadrupole moment Q (Stone, IAEA, INDC(NDS)-0833, 2021).", "The gradients are those of the magnetic state, whose order, uneven filling of the orbitals or slight distortion can give a site a gradient or an asymmetry that the structure's symmetry forbids. Where it makes a site's atoms differ, the largest is given. An NQR line leaves out the hyperfine field of that order, which would split it.", "The remaining notes are on the crystal's structure and ground state.", "r²SCAN can choose the wrong magnetic order, or give one to a crystal that really has none."], "caution": "The crystal's structure or ground state is in some doubt; see the notes after the results.", "values": {"sites": {"K": {"Vzz_1e21_V_per_m2": 1.06, "asymmetry": 0.0, "Vzz_axis": "along c", "isotope": "39K", "quadrupole_coupling_size_MHz": 1.55, "highest_NQR_line_MHz": 0.773}, "Ru": {"Vzz_1e21_V_per_m2": -0.67, "asymmetry": 0.0, "isotope": "101Ru", "quadrupole_coupling_size_MHz": 7.5, "highest_NQR_line_MHz": 2.25}, "F": {"Vzz_1e21_V_per_m2": 13.7, "asymmetry": 0.1}}}, "structure": {"cell": {"a": 7.52, "c": 7.303}, "sites": [["K", "3a", 0, 0, 0], ["Ru", "3b", 0, 0, 0.5], ["F", "18h", 0.1155, 0.8845, 0.6515]], "relaxed_in": "r²SCAN", "starting_structure": "a calculated one from the Materials Project"}, "ground_state": {"method": "r²SCAN", "program": "dft", "energy_above_hull_meV_per_atom": 0, "magnetic_order": "antiferromagnetic"}, "notes_on_the_results": {"notes": ["The remaining notes are on the crystal's structure and ground state.", "Without a U, the gap in r²SCAN of a compound with moments on an open d shell can be several times too narrow.", "The ground state leaves out spin–orbit coupling, which is strong on Ru, and can change or remove the moments, and with them the order and any gap."]}, "run_times": {"this_property": ["r²SCAN single point with electric field gradients (16 atoms, 175 k-points, spin-polarised): 8 s on 16 vCPUs (AMD EPYC)."]}}